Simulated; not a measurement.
{"formula": "K3YSc2S6", "space_group": "C2/m", "property": "spin–orbit splittings at the band edges", "method": {"name": "r²SCAN with spin–orbit coupling", "program": "dft", "known_error": "In our tests on 11 semiconductors with no atom heavier than tellurium, r²SCAN's split-off energies were typically 5% under the measured ones (in Carrier and Wei, arXiv:cond-mat/0403409), while its gaps are usually too narrow, and its spin splittings have had only one test against measurement (Sakano et al., arXiv:1205.3005)."}, "notes": ["The bands, and so the gap, were made self-consistent with spin–orbit coupling, with no atom moved.", "The crystal has an inversion, which with time reversal keeps every level twofold, so no band's spins are split.", "Coordinates of k are in the reciprocal axes of the conventional cell.", "The remaining notes are on the crystal's structure and ground state.", "The gap in r²SCAN is typically 20 to 30% too narrow, by our tests."], "structure": {"cell": {"a": 6.754, "b": 11.7, "c": 7.62, "beta": 107.21}, "sites": [["K", "2a", 0, 0, 0], ["K", "4g", 0, 0.3355, 0], ["Y", "2d", 0, 0.5, 0.5], ["Sc", "4h", 0, 0.1669, 0.5], ["S", "4i", 0.2195, 0, 0.6958], ["S", "8j", 0.2384, 0.3271, 0.6963]], "relaxed_in": "r²SCAN", "starting_structure": "a calculated one from the Alexandria database"}, "values": {"r²SCAN_gap_without_the_coupling_eV": 2.31, "r²SCAN_gap_with_the_coupling_eV": 2.28, "valence_top_at": "Γ", "conduction_bottom_at": "zone-boundary point k = (0, 1, 0)", "valence_spin_splitting_meV": 0, "valence_spin_splitting_coefficient_α_eV_Å": 0, "conduction_spin_splitting_meV": 0, "conduction_spin_splitting_coefficient_α_eV_Å": 0}, "ground_state": {"method": "r²SCAN", "program": "dft", "energy_above_hull_meV_per_atom": 8, "magnetic_order": "none"}, "notes_on_the_results": {"notes": ["Without the coupling, neither edge is a threefold level that lies clear of the other bands, so no split-off energy is given."]}, "run_times": {"this_property": ["r²SCAN+SOC single point with band energies (12 atoms, 40 k-points, with a search for the band edges over many further k-points): 18 s on 16 vCPUs (Intel Xeon)."]}}